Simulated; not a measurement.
{"formula": "C", "space_group": "Fd-3m", "property": "point defect", "of": {"defect": "interstitial Mg"}, "method": {"name": "DD-RSH-CAM supercell at one k-point, with the atoms relaxed from where r²SCAN left them after a search in PBEsol, and corrected for its size, with r²SCAN's changes of energy in a larger supercell of 280 atoms", "program": "VASP 6.6.1, with our DFT code for the band gap and the permittivities, and pydefect 0.10.1 for the correction", "known_error": "This sort of defect wasn't checked systematically, but donors' levels deeper than 0.1 eV were 0.4 eV from measured ones on average, and anion vacancies' 0.2 eV; those tests had no larger supercell and no relaxation in the hybrid. This method failed a later check on impurities of many sorts, though it would have passed without the cases in Ge. It missed 6 of 24 measured levels, and we allowed at most a fifth. With each missed one put at a band edge, it was off by 19% of the gap on average, and a guess of mid-gap by 28%. That leaves out 82 more, which it hadn't settled or hadn't been run for. Of the 17 in hosts other than Ge it missed 3, and was off by 14%, against that guess's 25%."}, "notes": ["Charges from +2 to −4 were calculated, in a supercell of 128 atoms whose images lie 10.1 Å apart. There, at one mean-value k-point, away from Γ, VASP relaxed eleven defect structures with PBEsol, and then, with r²SCAN, the best at each charge that the defect held. A relaxation stops, often at its first step in the second functional, once it is predicted to gain under 4 meV more in the first or 8 meV in the second, and that gain is counted. One that runs out of steps may have up to 50 meV left. The size correction (after Kumagai and Oba) uses a static permittivity of 5.8.", "Only its likeliest places were calculated, so a lower one may have been missed. Only the nearest neighbours are listed, so longer bonds may be left out.", "The remaining notes are on the crystal's structure and ground state.", "A real form can lie above another if it is made at high pressure or temperature. DFT can also misrank two forms, as r²SCAN puts rutile above anatase, and hcp Co above bcc.", "The gap in r²SCAN is typically 20 to 30% too narrow, by our tests."], "caution": "Some of these results are doubtful; see the notes after them.", "values": {"host_band_gap_eV": 5.57, "stable_charges": [2, 1, 0], "further_charges_may_be_stable": true, "transition_levels": [{"charges": "+2/+1", "above_valence_band_eV": 2.5, "below_conduction_band_eV": 3.08}, {"charges": "+1/0", "above_valence_band_eV": 3.25, "below_conduction_band_eV": 2.32}], "capture_of_a_carrier": {"charge_before": 2, "captures": "electron", "zero_phonon_line_eV": 3.08, "relaxation_energy_eV": 1.39, "mean_phonon_energy_meV": 45, "huang_rhys_factor": 30.8, "classical_barrier_to_nonradiative_capture_eV": 0.52, "emission_peak_if_radiative_eV": 1.69, "emission_width_at_300_K_eV": 0.7}}, "structure": {"origin_choice": 2, "cell": {"a": 3.56}, "sites": [["C", "8a", 0.125, 0.125, 0.125]], "relaxed_in": "r²SCAN", "starting_structure": "a measured one from the Crystallography Open Database"}, "ground_state": {"method": "r²SCAN", "program": "our DFT code", "energy_above_hull_meV_per_atom": 113, "magnetic_order": "none"}, "notes_on_the_results": {"notes": ["VASP then relaxed the perfect cell and seven of the defect's structures in DD-RSH-CAM, on the same lattice. The perfect cell's atoms hardly moved. The valence-band top is the perfect cell's highest level, moved by r²SCAN's step from its k-point to the true top, and the gap of 5.6 eV is DD-RSH-CAM's by our DFT code. DD-RSH-CAM's share of exact exchange falls from 100% at short range to 17% at long range, which is the inverse of the crystal's electronic permittivity, and is half way between at 0.3 Å.", "The study in r²SCAN has these doubts. A charge more negative than 0 would be unusual for this defect, and isn't counted. Whether a charge more negative than 0 is stable isn't known, since that turns on an energy that this method can't give. The hybrid started only from its structures, so a level beside a charge of −1 isn't settled here either.", "With r²SCAN, VASP also relaxed the states that are stable or nearly so in a larger supercell, of 280 atoms whose images lie 12.8 Å apart, and corrected them likewise. That changed their energies by −0.14 eV at +2, −0.28 eV at +1, −0.41 eV at 0, −0.42 eV at −1 and −0.55 eV at −2. DD-RSH-CAM wasn't run in that cell, and its energies at those charges are given the same changes. A still larger cell might move a level by up to as much again, either way.", "As the Fermi level rises through the gap, the defect's charge seems to go from +2 to +1, then 0, then −1, then −2. (+2/+1) lies 2.50 eV above the valence-band top and 3.08 eV below the conduction-band bottom. (+1/0) lies 3.25 eV above the valence-band top and 2.32 eV below the conduction-band bottom. (0/−1) isn't settled, and came out 4.56 eV above the valence-band top and 1.02 eV below the conduction-band bottom. (−1/−2) isn't settled, and came out 4.85 eV above the valence-band top and 0.72 eV below the conduction-band bottom.", "Counting from the valence-band top, the study from r²SCAN's energies, in HSE06's gap of 5.3 eV, has (+2/+1) at 2.26 eV; (+1/0) at 3.10 eV; (0/−1) at 4.12 eV; (−1/−2) at 4.64 eV. That puts (+2/+1) 3.04 eV, (+1/0) 2.20 eV, (0/−1) 1.18 eV and (−1/−2) 0.67 eV below HSE06's conduction-band bottom. Not all of that study's levels are settled.", "At a charge of +2, it has 10 C at 1.73 to 1.91 Å. At a charge of +1, with one unpaired electron and 71% of the atoms' spin on two C, it has 10 C at 1.72 to 2.04 Å. At a charge of 0, it has 9 C at 1.71 to 1.96 Å. At a charge of −1, with one unpaired electron and 78% of the atoms' spin on six C, it has 10 C at 1.77 to 2.11 Å. At a charge of −2, it has 10 C at 1.79 to 2.16 Å.", "The defect's own relaxation in DD-RSH-CAM gained 0.00 eV at +2, 0.01 eV at +1, 0.02 eV at 0, 0.03 eV at −1, 0.02 eV at −2, 0.02 eV at −3 and 0.03 eV at −4.", "At a charge of +2 the defect can capture an electron from the conduction-band bottom, which frees 3.08 eV. The atoms then move, by 1.9 amu^½ Å in mass-weighted distance, and give 1.39 eV to phonons, so the emission peaks at 1.69 eV. Of that relaxation, 0.03 eV is the correction for the cell's size, mostly for the ions' polarisation beyond it. The motion and its forces are only those within the cell. By the forces that set off that motion, the phonons' mean energy is 45 meV, and so the Huang–Rhys factor is 31. That makes the band 0.59 eV wide at half its height in the cold, and 0.70 eV at 300 K. The two states' parabolas cross 0.52 eV up, which is the classical barrier to capture without light. Any error in DD-RSH-CAM's gap passes into these energies. Stiff modes rule the phonons' mean energy, so the Huang–Rhys factor is a lower bound. This hybrid's light wasn't checked against measurement.", "At a charge of −1 or −2 the defect has more electrons than its kind usually holds. The extra electrons may be trapped on the host's atoms beside it, and no run shows whether they would be lower if trapped far away.", "The functionals r²SCAN, HSE06 and DD-RSH-CAM agree that this defect can turn positive (a donor level), and that it is stable at a charge of +2, +1 and 0. A level counts here however deep it is, and needn't dope the crystal. Further charges may be stable in each. Of the levels that can be compared, (+2/+1) differs most: r²SCAN, HSE06 and DD-RSH-CAM put it 43%, 44% and 45% of the way up their gaps, and differ by 2% of the gap. These results aren't independent: each hybrid starts from r²SCAN's structures and spins and tries no other charge, and r²SCAN takes HSE06's band edges.", "Across a series of dopants between the atoms in this crystal, r²SCAN, HSE06 and DD-RSH-CAM mostly agree on the trend of the levels that all three give as values. Among 16 dopants, 144 pairs of those levels have the same charges and lie at least 5% of the gap apart in some functional, and all three put 138 of these pairs in the same order. That leaves out any level that one of them doesn't settle, on which they may agree less. On whether a dopant can turn positive, negative, both or neither anywhere in the gap, they agree for 16 of the 16 whose stable charges all three give.", "The remaining notes are on the crystal's structure and ground state.", "Another structure of this formula, a measured one (COD 1200018) in space group R-3m, whose strongest bonds, judged by their lengths, form layers, lies 113 meV per atom below the crystal."]}, "run_times": {"this_property": ["Our DFT code, r²SCAN DFPT permittivity and Born charges with their ground state (2 atoms, 9×9×9 k-mesh, further k-points of its own for the field's response): 3 s on 4 vCPUs (Intel Xeon 6975P-C).", "Our DFT code, RPA@r²SCAN dielectric matrix at one q-point with its ground state (2 atoms, 3×3×3 k-mesh, 101 empty bands, 150 eV screening cutoff): 1 s on 4 vCPUs (AMD EPYC).", "Our DFT code, DD-RSH-CAM single point (2 atoms, 432 k-points): 1 s on 16 vCPUs (AMD EPYC).", "Our DFT code, DD-RSH-CAM's screened stand-in single point with band energies (2 atoms, 432 k-points, bands at 2 k-points): 2 s on 16 vCPUs (AMD EPYC).", "Our DFT code, r²SCAN single point (2 atoms, 9×9×9 k-mesh): 3 s on 4 vCPUs (AMD EPYC).", "Our DFT code, HSE06 single point with band energies (2 atoms, 432 k-points, bands at 2 k-points): 3 s on 16 vCPUs (Intel Xeon).", "Our DFT code, r²SCAN single point with band energies (2 atoms, 12×12×12 k-mesh, bands at 4 k-points): 2 s on 4 vCPUs (AMD EPYC).", "Our DFT code, r²SCAN DFPT Γ-point phonons, permittivity and Born charges with their ground state (2 atoms, 9×9×9 k-mesh, further k-points of its own for the field's response): 4 s on 4 vCPUs (AMD EPYC).", "pydefect, finite-size charge corrections, 28 runs: 1 to 4 s each on 4 vCPUs (AMD EPYC), summing to 71 s.", "Its runs, timed or not, include those on the perfect crystal, and the semilocal search for the defect's structures."]}}